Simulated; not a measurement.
{"formula": "Rb2Sn2BiSb", "space_group": "P3m1", "property": "refractive index and optical absorption", "method": {"name": "r²SCAN with spin–orbit coupling, by independent particles, with the shift that would give HSE06's gap without the coupling, and without excitons, local fields or phonons", "program": "dft"}, "notes": ["Optical spectrum by independent particles, in the DFT code with r²SCAN and spin–orbit coupling, on the structure that r²SCAN+rVV10 relaxed, without excitons, local fields or phonons. Each transition is smeared by 0.1 eV, which limits how well an onset is placed.", "The remaining notes are on the crystal's structure and ground state.", "The ground state's two gaps alone don't show whether spin–orbit coupling has inverted the bands.", "Without spin–orbit coupling, the gap in r²SCAN+rVV10 of a compound of Pb, Bi or Po can be far wider than the real one, as it is in PbTe and Bi₂Te₃.", "With spin–orbit coupling a gap in r²SCAN+rVV10 is usually too narrow, unless the bands are inverted, so it needn't be nearer the real one than the gap without."], "caution": "Some of these results are doubtful; see the notes after them.", "values": {"refractive_index_at_589_nm": null, "onset_of_direct_absorption_at_1_per_μm_eV": null}, "structure": {"cell": {"a": 4.472, "c": 13.551}, "sites": [["Rb", "1a", 0, 0, 0], ["Rb", "1b", "1/3", "2/3", 0.4949], ["Sn", "1c", "2/3", "1/3", 0.2937], ["Sn", "1c", "2/3", "1/3", 0.7987], ["Bi", "1a", 0, 0, 0.6897], ["Sb", "1b", "1/3", "2/3", 0.1913]], "relaxed_in": "r²SCAN+rVV10", "starting_structure": "a calculated one from the Open Quantum Materials Database"}, "ground_state": {"method": "r²SCAN+rVV10", "program": "dft", "energy_above_hull_meV_per_atom": 1, "magnetic_order": "none"}, "notes_on_the_results": {"notes": ["Since the unshifted direct gap with the coupling is so narrow, none of the figures in these notes is given as a value.", "Every transition is moved up by 0.06 eV, which without the coupling would make the least direct gap 0.43 eV, as in HSE06. The coupling narrows r²SCAN's least direct gap by 0.24 eV, to 0.13 eV, which the shift makes 0.19 eV. It narrows r²SCAN's band gap by 0.20 eV, and the same change turns the 0.35 eV in HSE06 into 0.15 eV.", "Averaged over polarisations, absorption reaches 1 per μm (10⁴ cm⁻¹) at 0.26 eV, which is 0.12 eV above the band gap of 0.15 eV, and 10 per μm at 1.39 eV. At 589 nm (2.10 eV) it is 29 per μm.", "Some polarisation reaches 1 per μm at 0.19 eV, and at 0.31 eV all of them do, a spread of 0.12 eV. By axis, it is first reached at 0.31 eV across c and 0.19 eV along c. In between, the strongest absorption falls back to 1.8 per μm, at 0.31 eV.", "Up to 7 eV, the mean ε₂, smoothed by 0.1 eV, has peaks of 15 at 3.2 eV and 2.6 at 6.7 eV.", "With the ions held, the mean permittivity is 14.84 in the static limit, for a long-wave index of 3.85 and a birefringence of 0.490. At 589 nm the mean refractive index is 3.69 (4.00 across c and 3.00 along c), with a birefringence of 1.006. That photon's energy lies above the direct gap, so the index there is the real part of a complex one, and can change fast with the wavelength. The mean index doesn't rise from 656 nm to 486, where it is 3.83 and 3.45, so it has no Abbe number.", "Sunlight (AM1.5G) offers 69.0 mA/cm² above the band gap of 0.15 eV, of which a film 500 nm thick on a mirror, with no reflection at its front, absorbs 67.1. With only the radiative loss of a perfect absorber with that gap, the film's efficiency would be 0.5%.", "Without the coupling, by the same functional and shift, absorption would reach 1 per μm at 0.50 eV, which is 0.15 eV above its band gap of 0.35 eV; the spread between polarisations would be 0.32 eV; at 589 nm the absorption would be 30 per μm and the index 3.94; the film's efficiency would be 6.6%.", "The coupling could be strong enough here to have inverted the bands, which this crystal's symmetry wouldn't show. If it has, this isn't an ordinary insulator's spectrum. With the coupling the unshifted direct gap is under 0.15 eV. In this sum one k-point at so narrow a gap stands for its whole cell of the mesh, or is missed, so the absorption near the edge and the permittivity can be out several times over."], "on_the_method": {"known_error": "Our tests don't cover a spectrum that fails its checks."}}, "run_times": {"this_property": ["r²SCAN single point, 2 runs (6 atoms): 8 s (50 k-points) and 17 s (225 k-points) on 4 vCPUs (Intel Xeon).", "r²SCAN single point with band energies, 5 runs (6 atoms, 144 k-points): from 14 s (bands at 19 k-points) to 34 s (bands at 70 k-points) on 4 vCPUs (Intel Xeon), summing to 93 s.", "HSE06 single point with band energies, 2 runs (6 atoms, 72 k-points): 16 s (bands at 4 k-points) and 53 s (bands at 2 k-points) on 16 vCPUs.", "r²SCAN+SOC single point with band energies (6 atoms, 72 k-points, with a search for the band edges over many further k-points): 5 s on 16 vCPUs (AMD EPYC).", "r²SCAN+SOC ground state and band symmetries (6 atoms, 72 k-points): 16 s on 16 vCPUs (AMD EPYC).", "r²SCAN+SOC single point with independent-particle optics (6 atoms, 225 k-points, 6,075-point k-mesh for the optics, 156 bands): 8.5 min on 16 vCPUs (Intel Xeon).", "r²SCAN single point with independent-particle optics (6 atoms, 225 k-points, 6,075-point k-mesh for the optics, 78 bands): 1.8 min on 16 vCPUs (Intel Xeon).", "r²SCAN single point with independent-particle optics (6 atoms, 192 k-points, 78 bands, k·p interpolation between the k-points): 55 s on 4 vCPUs (Intel Xeon).", "Together these used 3.3 vCPU-hours."]}}